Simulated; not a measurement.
{"formula": "In2Se", "space_group": "Pnnm", "property": "vacancy", "of": {"defect": "Se vacancy", "charge": 0}, "method": {"name": "r²SCAN+rVV10 supercell, relaxed in a fixed cell", "program": "dft", "known_error": "In 25 pure metals the vacancy's energy was 0.3 eV from the measured one on average and up to 1.1 eV off; no alloy or metallic compound was checked, and of magnetic compounds only two oxides, whose O vacancies were 0.3 and 0.9 eV too high."}, "notes": ["An element's sites are numbered in the order in which the structure lists them."], "caution": "Some of these results are doubtful; see the notes after them.", "structure": {"cell": {"a": 11.355, "b": 15.185, "c": 3.867}, "sites": [["In", "4g", 0.0886, 0.1136, 0], ["In", "4g", 0.1845, 0.4791, 0], ["In", "4g", 0.2573, 0.7481, 0], ["In", "4g", 0.3943, 0.1291, 0], ["Se", "4g", 0.0687, 0.3192, 0], ["Se", "4g", 0.1576, 0.9176, 0]], "relaxed_in": "r²SCAN+rVV10", "starting_structure": "a calculated one from the Materials Project"}, "values": {"formation_energy_with_its_atom_put_in_its_element_eV": null, "element_as": null, "change_of_net_moment_muB": null}, "ground_state": {"method": "r²SCAN+rVV10", "program": "dft", "energy_above_hull_meV_per_atom": 124, "magnetic_order": "none"}, "notes_on_the_results": {"notes": ["Another defect let the crystal relax to a form that is 10 meV per atom lower, so the crystal may be unstable, though in a metal so small a gain may come from the sampling of k-points.", "Its energy isn't settled. Of the 51 atoms over 5.1 Å away, it moves 5 by more than the 0.5 Å that is allowed. The largest such move is In's 2.42 Å, so the supercell may be too small for it, or the crystal unstable. In a supercell of 72 atoms that repeats every 11.4 Å, the calculation gave 0.61 eV for the vacancy on Se2, against trigonal Se (space group P3_121). Relaxed again without the vacancy, the supercell stays 0.18 eV above the undistorted crystal, so the vacancy is set against the undistorted one, with only 0.05 eV taken off for that. A lone vacancy's energy in this crystal may be very different, so nothing here counts as a value. A learned potential (PET-OMat) finds the crystal itself ready to distort, which may be its own error, so DFT started from the undistorted crystal. Other minima weren't looked for, and one may be lower.", "The remaining notes are on the crystal's structure and ground state.", "Another structure of this formula, one from Alexandria in space group P-3m1, lies 75 meV per atom below the crystal."]}, "run_times": {"this_property": ["The learned potential PET-OMat, relaxations of a supercell with a vacancy (71 atoms, 2 defect positions): 2.5 min on 16 vCPUs (AMD EPYC).", "r²SCAN+rVV10 relaxation in a fixed cell, 3 runs (8 k-points): from 3.1 min (72 atoms, 13 steps) to 4.9 min (71 atoms, 20 steps) on 16 vCPUs (AMD EPYC), summing to 12 min.", "r²SCAN+rVV10 single point, 3 runs: from 33 s (24 atoms, 216 k-points) to 5.3 min (71 atoms, 72 k-points) on 16 vCPUs (AMD EPYC), summing to 11 min.", "r²SCAN+rVV10 single point (24 atoms, 24 k-points): 35 s on 4 vCPUs (AMD EPYC).", "Together these used 6.8 vCPU-hours.", "Its runs, timed or not, include those on the perfect crystal, but not any shared ones behind its element's energy."]}}